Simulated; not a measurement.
{"formula": "SrMg9Al3", "space_group": "C2/m", "property": "relaxed structure and formation energy", "method": {"name": "r²SCAN", "program": "dft", "known_error": "On alloys and other crystals with few anions or none in our tests, it missed measured formation enthalpies by 0.05 eV per atom and volumes by 1.5% on average. Its competing phases and elements may have used any of our builds. Put on one zero, their energies agreed within 0.13 meV per atom in nine of ten, but about one magnetic run in fifty ended in another state."}, "notes": ["A learned potential took the relaxation's first steps, and DFT finished it. No distortion of lower symmetry was looked for, except any that an order of spins or orbitals brings, so the crystal may be unstable against one.", "The hull is built from a list of measured and predicted phases of these elements, in the same method. Most of those were relaxed by a learned potential and then loosely by DFT, which in a few left the potential's cell as it was.", "The states at the Fermi level are averaged over about 0.1 eV.", "A label such as Mg1 counts that element's sites, in the structure's order.", "The formation energy is relative to fcc Sr (ferromagnetic in r²SCAN, unlike the real metal; the moments lower that metal by about 8 meV per Sr atom), hcp Mg and fcc Al.", "Our list of phases has no other structure of this formula, so none was compared."], "structure": {"cell": {"a": 5.739, "b": 14.306, "c": 7.709, "beta": 111.85}, "sites": [["Sr", "2a", 0, 0, 0], ["Mg", "2c", 0, 0, 0.5], ["Mg", "8j", 0.1044, 0.3893, 0.2154], ["Mg", "8j", 0.1767, 0.1784, 0.3496], ["Al", "2d", 0, 0.5, 0.5], ["Al", "4e", 0.25, 0.25, 0]], "relaxed_in": "r²SCAN", "before_relaxation": {"source": "a calculated one from the Alexandria database", "space_group": "C2/m", "cell": {"a": 5.768, "b": 14.417, "c": 7.687, "beta": 111.1}, "sites": [["Sr", "2a", 0, 0, 0], ["Mg", "2c", 0, 0, 0.5], ["Mg", "8j", 0.1041, 0.3897, 0.2163], ["Mg", "8j", 0.1737, 0.1777, 0.3499], ["Al", "2d", 0, 0.5, 0.5], ["Al", "4e", 0.25, 0.25, 0]]}}, "values": {"formation_energy_eV_per_atom": -0.068, "energy_above_hull_meV_per_atom": 20, "cohesive_energy_eV_per_atom": 2.22, "band_gap_eV": 0.0, "states_at_fermi_level_per_eV_per_atom": 0.36, "unenhanced_sommerfeld_coefficient_mJ_per_K2_per_mol_of_atoms": 0.85, "density_g_per_cm3": 2.19, "volume_Å3_per_atom": 22.6, "magnetic_order": "none", "dimensions_of_bonding": 3, "is_polar": false, "nearest_neighbours_Å": {"Al–Al": 2.87, "Mg–Al": 2.87, "Mg–Mg": 2.96, "Sr–Mg": 3.57}, "neighbours": {"Sr": "14 Mg at 3.57 to 3.85 Å and 6 Al at 3.85 Å", "Mg1": "2 Al at 2.87 Å, 8 Mg (4 at 2.96 and 4 at 3.12 Å) and 2 Sr at 3.85 Å [icosahedron]", "Mg2": "3 Al (1 at 2.89, 1 at 2.91 and 1 at 2.94 Å), 7 Mg at 2.96 to 3.26 Å and 2 Sr at 3.61 and 3.64 Å [distorted icosahedron]", "Mg3": "10 Mg at 2.97 to 3.60 Å, 3 Al (1 at 3.05, 1 at 3.07 and 1 at 3.11 Å) and 1 Sr at 3.57 Å", "Al1": "10 Mg (2 at 2.87, 4 at 2.94 and 4 at 3.11 Å) and 2 Sr at 3.85 Å [icosahedron]", "Al2": "2 Al at 2.87 Å, 8 Mg at 2.89 to 3.07 Å and 2 Sr at 3.85 Å [icosahedron]"}, "lowest_mixture_of_other_formulas": [{"formula": "Mg", "share_of_atoms": 0.615}, {"formula": "SrMgAl3", "space_group": "I-4m2", "share_of_atoms": 0.385, "formation_energy_eV_per_atom": -0.228, "structure_is_by_analogy": true}], "energy_above_that_mixture_meV_per_atom": 20}, "notes_on_the_results": {"notes": ["The relaxed crystal is itself among the listed phases, one from Alexandria.", "No moments survive from a start with parallel spins."]}, "run_times": {"relaxation_and_ground_state": ["The learned potential PET-MAD, first guess at the structure, which DFT may not use (13 atoms): 16 s on 4 vCPUs (AMD EPYC).", "r²SCAN single point, 2 runs (13 atoms): 14 s (144 k-points, light settings) and 21 s (36 k-points, spin-polarised) on 4 vCPUs (AMD EPYC).", "r²SCAN single point, 2 runs (13 atoms): 8 s (144 k-points, spin-polarised, light settings) and 14 s (375 k-points) on 16 vCPUs (AMD EPYC).", "r²SCAN relaxation, 2 runs (13 atoms, 4 steps): 11 s (160 k-points) and 17 s (375 k-points) on 16 vCPUs (AMD EPYC).", "r²SCAN single point with band energies (13 atoms, 192 k-points, bands at 243 k-points): 12 s on 16 vCPUs (AMD EPYC).", "Together these used 20 vCPU-minutes."]}}